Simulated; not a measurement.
{"formula": "Ba3Sr4(BO3)3F5", "space_group": "P6_3mc", "property": "dielectric response", "method": {"name": "r²SCAN perturbation theory, at 0 K", "program": "dft", "known_error": "In our tests against measurements, in r²SCAN, electronic permittivities of main-group and closed-shell compounds were typically 4% too high (65 crystals)."}, "notes": ["The indices and the reflectance, at normal incidence, hold well below the gap and above the vibrations, and the polarisability is by Clausius and Mossotti's relation. A single permittivity is a mean over directions, and the single index and the reflectance follow from the mean electronic permittivity. The principal indices are listed lowest first, and the birefringence is their spread.", "Tensors have x along a and y in the plane of a and b, and a Born tensor is that of the atom at its site's listed position, with a row for each direction of the field. An element's sites are numbered in the structure's order.", "The listed frequencies are harmonic, at Γ and transverse, with each degenerate set given once, and a negative one is imaginary. Stability away from Γ wasn't calculated.", "The remaining notes are on the crystal's structure and ground state.", "The gap in r²SCAN is typically 20 to 30% too narrow, by our tests."], "caution": "The crystal's structure or ground state is in some doubt; see the notes after the results.", "values": {"static_permittivity": null, "electronic_permittivity": 2.85, "ionic_permittivity": null, "refractive_index": 1.69, "principal_refractive_indices": [1.677, 1.677, 1.711], "birefringence": 0.034, "reflectance_below_the_gap": 0.066, "electronic_polarisability_Å3_per_formula_unit": 32.0, "static_permittivity_tensor": null, "electronic_permittivity_tensor": [[2.81, 0, 0], [0, 2.81, 0], [0, 0, 2.93]], "born_charges_e": [{"site": "Ba", "mean": 2.66, "tensor": [[2.42, 0.26, 0.1], [0.26, 2.73, -0.06], [0.11, -0.06, 2.82]]}, {"site": "Sr1", "mean": 2.5, "tensor": [[2.52, 0, 0], [0, 2.52, 0], [0, 0, 2.45]]}, {"site": "Sr2", "mean": 2.53, "tensor": [[2.45, 0.08, 0.22], [0.08, 2.55, -0.13], [0.23, -0.13, 2.58]]}, {"site": "B", "mean": 1.83, "tensor": [[1.09, 0.83, -0.58], [0.83, 2.04, 0.33], [-0.61, 0.35, 2.35]]}, {"site": "O1", "mean": -1.88, "tensor": [[-1.44, -0.13, 0.33], [-0.13, -1.59, -0.19], [0.32, -0.19, -2.61]]}, {"site": "O2", "mean": -1.88, "tensor": [[-2.27, 0.12, -0.35], [0.12, -1.47, 0.15], [-0.37, 0.12, -1.89]]}, {"site": "F1", "mean": -1.33, "tensor": [[-1.53, 0, 0], [0, -1.53, 0], [0, 0, -0.93]]}, {"site": "F2", "mean": -1.32, "tensor": [[-1.42, 0, 0], [0, -1.42, 0], [0, 0, -1.11]]}, {"site": "F3", "mean": -1.33, "tensor": [[-1.27, 0.03, 0.19], [0.03, -1.23, -0.11], [0.15, -0.09, -1.49]]}], "infrared_active_frequencies_cm-1": [60, 67, 74, 86, 95, 113, 117, 129, 132, 139, 141, 163, 181, 184, 190, 192, 201, 209, 210, 239, 261, 269, 273, 277, 299, 304, 345, 381, 588, 595, 596, 779, 789, 938, 939, 1244, 1256, 1287], "permittivity_that_each_adds": null, "other_optical_frequencies_cm-1": [-93, -48, 33, 68, 75, 78, 80, 82, 92, 99, 101, 114, 118, 122, 126, 130, 130, 131, 133, 137, 154, 169, 170, 171, 190, 192, 192, 199, 204, 210, 219, 228, 228, 239, 245, 253, 272, 277, 295, 333, 365, 391, 575, 579, 581, 596, 605, 777, 787, 936, 943, 1259, 1260, 1264, 1284, 1306], "highest_polar_longitudinal_frequency_cm-1": 1321}, "structure": {"cell": {"a": 10.732, "c": 7.048}, "sites": [["Ba", "6c", 0.1409, 0.8591, 0], ["Sr", "2b", "1/3", "2/3", 0.2306], ["Sr", "6c", 0.4642, 0.5358, 0.6581], ["B", "6c", 0.1889, 0.8111, 0.4383], ["O", "6c", 0.1657, 0.8343, 0.6241], ["O", "12d", 0.0906, 0.402, 0.3444], ["F", "2a", 0, 0, 0.3993], ["F", "2b", "1/3", "2/3", 0.579], ["F", "6c", 0.4223, 0.5777, -0.0169]], "relaxed_in": "r²SCAN", "starting_structure": "a measured one from the Crystallography Open Database"}, "ground_state": {"method": "r²SCAN", "program": "dft", "energy_above_hull_meV_per_atom": 0, "magnetic_order": "none"}, "notes_on_the_results": {"notes": ["The static permittivity is too unsure to count as a result. A vibration at Γ is imaginary, at 93i cm⁻¹, so in r²SCAN the crystal would distort, unless zero-point motion or heat holds it. The ions' response holds only at a minimum. Moving the atoms along the vibration at 93i cm⁻¹ would lower the space group to P6_3. As calculated, the static permittivity would be 16.8 in the plane of a and b and 11.0 along c, with a mean of 14.9.", "The lowest optical vibration's kinetic energy is 73% F and 21% O, and the highest one's 72% B and 28% O.", "By site, the lowest vibration's kinetic energy is 73% F3 and 18% O2.", "The remaining notes are on the crystal's structure and ground state.", "The crystal's relaxation moved far from the starting structure."]}, "run_times": {"this_property": ["r²SCAN DFPT Γ-point phonons, permittivity and Born charges with their ground state (48 atoms, 36 k-points, further k-points of its own for the field's response): 7.5 min on 16 vCPUs (AMD EPYC)."]}}